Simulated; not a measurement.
{"property": "migration barrier, by several methods", "host": "Al2O3", "host_structure": "corundum", "defect": "interstitial H", "charge": 1, "unpaired_electrons": 0, "definition": "The highest point of the lowest path that was found on which the guest can travel without end in at least one direction, counted from the defect's lowest form (a form is a relaxed local minimum), at a fixed charge and spin. As for diffusion in equilibrium, the path needn't pass through that form, though a guest that starts there has to get out of it first. The guest may take a host atom's site while that atom stays beside it (within 3.3 Å for the lowest form, unless the path has a lower one, and about 4.7 Å on the way, or 0.3 Å more in the larger cell). It leaves out the energy to form the defect, and any trapping at others. That path is r²SCAN's, for travel in all three dimensions. A rough first look in r²SCAN tried the charges +1 and −1. This one was taken as the lowest of those over part of the gap. It needn't be the stable one at a given Fermi level.", "in_every_method": "The structures are r²SCAN's, in fixed supercells on the host's r²SCAN lattice, and the other methods' values are at those. A method shares the doubts of those that it builds on. There is no zero-point, thermal or spin–orbit term, and the two functionals have no added dispersion term. The values are for supercells with no spin polarisation, and a state with opposite moments on two parts of the defect can be lower. A charged cell has a uniform background, and no correction, which would nearly cancel in a barrier.", "check_against_measurements": "The only measured barriers of interstitials in oxides were of H, Li and He in TiO₂, SnO₂ and In₂O₃. The methods agreed far better with each other than with those. The search can miss a lower form or path, which no later method would mend, and a measured barrier can include trapping or be along a harder direction.", "methods": [{"method": "r²SCAN", "program": "dft", "how": "Plane-wave PAW DFT, on the host's r²SCAN lattice, with the supercell fixed and all atoms free. Forms were relaxed from many starts and joined by climbing-image elastic bands, in r²SCAN at 420 eV, in 80 sites with one mean-value k-point. The search then went on from its low forms and hops in 270 sites with the Γ point. In all it took 54 relaxations and 35 bands in r²SCAN. r²SCAN's barrier is from single points on the deciding structures, at 520 eV with one mean-value k-point. Those runs were made earlier, and aren't among the times below.", "known_error": "It missed 5 measured barriers in oxides by 0.42 eV on average (at worst 1.16 too low).", "barrier_eV": 0.88}, {"method": "HSE06", "program": "dft", "how": "r²SCAN's value, plus the change from r²SCAN to HSE06 in self-consistent single points, in 80 sites at 520 eV with one mean-value k-point.", "known_error": "It missed 5 measured barriers in oxides by 0.44 eV on average (at worst 1.17 too low).", "barrier_eV": 0.87}, {"method": "RPA+ on r²SCAN's orbitals", "program": "dft", "how": "r²SCAN's value, plus the change from r²SCAN to exact exchange with random-phase correlation and a local short-range correction, evaluated once on r²SCAN's orbitals. That is for the whole cell of 80 sites at 500 eV, without the cores' correlation, at the one k-point (½, ½, 0).", "known_error": "It missed 5 measured barriers in oxides by 0.47 eV on average (at worst 1.16 too low). Another k-point moved its change by up to 0.24 eV in a test with a small gap, and by 0.03 or less in four others.", "barrier_eV": 0.9, "each_run_with_its_scf": ["5.3 minutes on 32 vCPUs, with 13 GiB", "4.7 minutes on 32 vCPUs, with 13 GiB"]}, {"method": "RPA+ on HSE06's orbitals", "program": "dft", "how": "HSE06's value, plus the change from HSE06 to exact exchange with random-phase correlation and a local short-range correction, evaluated once on HSE06's orbitals. That is for the whole cell of 80 sites at 500 eV, without the cores' correlation, at the one k-point (½, ½, 0).", "known_error": "It missed 5 measured barriers in oxides by 0.47 eV on average (at worst 1.16 too low). Other k-points moved its change by up to 0.05 eV in five hops in Si and Ge.", "barrier_eV": 0.9, "each_run_with_its_scf": ["7.0 minutes on 32 vCPUs, with 19 GiB", "6.8 minutes on 32 vCPUs, with 19 GiB"]}, {"method": "CCSD(T) embedded in RPA+", "program": "dft", "how": "The value in RPA+ on HSE06's orbitals, plus the change when coupled cluster with singles, doubles and perturbative triples replaces it for 56 electrons on and around 1 H, 7 O and 4 Al, in the same cell and at the same k-point. It keeps about 8 to 11 virtual natural orbitals for each occupied one, with an MP2 correction for more. The rest of the crystal stays in RPA+.", "known_error": "It missed 5 measured barriers in oxides by 0.46 eV on average (at worst 1.13 too low). A larger region or more virtual orbitals moved it by up to 0.03 eV in five simple closed-shell hops.", "barrier_eV": 0.9, "each_run_with_its_scf_and_rpa": ["20.7 minutes on 32 vCPUs, with 36 GiB", "22.7 minutes on 32 vCPUs, with 36 GiB"]}], "warnings_in_those_runs": {"correlation_precision": "With these settings, the correlated method runs partly below double precision."}, "structures": {"about": "r²SCAN's places in the smaller cell, in Å, of the atoms near the change, at the minimum and then at the saddle, where like atoms are paired by nearness. The saddle needn't lie beside the minimum, so the arrows needn't show a single hop, and an atom's periodic image may be nearer to the guest than the place that is shown. A star marks CCSD(T)'s region.", "unit_cell_ang": [[4.759, 0.0, 0.0], [-2.379, 4.121, 0.0], [0.0, 0.0, 12.995]], "supercell_ang": [[4.759, 8.242, 0.0], [-4.759, 8.242, 0.0], [0.0, -5.495, 8.663]], "atoms": ["H* 0.00 0.00 0.00 → 0.15 -1.15 0.83", "O* 0.59 -0.26 0.76 → 0.65 -0.30 0.83", "O* -0.17 1.14 -1.28 → -0.19 1.18 -1.33", "Al* 1.49 -1.75 -0.06 → 1.60 -1.76 -0.15", "Al* -1.04 -0.32 1.80 → -1.09 -0.21 1.81", "O* 0.53 -3.04 0.83 → 0.55 -3.00 0.80", "O* -1.67 -1.77 0.85 → -1.64 -1.73 0.86", "Al* 1.56 1.17 -0.56 → 1.47 1.11 -0.55", "O* -0.01 -1.67 -1.34 → 0.02 -1.68 -1.35", "O* -0.22 -1.55 3.01 → -0.23 -1.53 3.01", "O* -1.84 1.07 0.85 → -1.88 1.11 0.85", "Al* -0.94 -0.30 -2.22 → -0.93 -0.29 -2.18", "Al -0.94 -3.04 -0.50 → -0.92 -3.05 -0.51", "Al -0.93 -3.05 2.16 → -0.95 -3.03 2.17", "O 0.73 2.32 0.83 → 0.72 2.29 0.84", "O 2.18 -0.39 -1.33 → 2.18 -0.40 -1.34", "Al -0.93 2.46 0.01 → -0.94 2.45 -0.01", "Al 1.45 1.15 2.19 → 1.46 1.12 2.21", "O -2.57 -0.40 -1.34 → -2.57 -0.40 -1.33", "O 3.09 -1.77 0.82 → 3.13 -1.78 0.81", "O -0.20 0.97 2.99 → -0.21 0.98 3.00", "O 2.88 1.08 0.81 → 2.85 1.06 0.82", "O 2.33 -0.28 2.94 → 2.35 -0.29 2.98"]}, "run_times": ["r²SCAN single point, in the DFT code, 2 runs (81 atoms): 7 s each on 16 vCPUs (AMD EPYC).", "HSE06 single point, in the DFT code, 2 runs (81 atoms): 23 to 26 s each on 16 vCPUs (AMD EPYC).", "RPA+ single point on r²SCAN's orbitals, in the DFT code, 2 runs (81 atoms): 285 to 321 s each on 32 vCPUs (AMD EPYC).", "RPA+ single point on HSE06's orbitals, in the DFT code, 2 runs (81 atoms): 406 to 420 s each on 32 vCPUs (AMD EPYC).", "CCSD(T) within RPA+ single point on HSE06's orbitals, in the DFT code, 2 runs (81 atoms): 1,242 to 1,361 s each on 32 vCPUs (AMD EPYC)."]}